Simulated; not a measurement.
{"formula": "TiCu4", "space_group": "Pnma", "property": "electric field gradients and quadrupole couplings", "method": {"name": "r²SCAN", "program": "dft", "known_error": "In our tests on 74 crystals, 83 quadrupole couplings of various elements lay typically 10% from the measured ones, and within 25% four times in five, though small ones can be far off."}, "notes": ["The gradients are for atoms at rest. Vzz is the tensor's principal value of largest size. A coupling is the size of eQVzz/h, for the isotope's tabulated quadrupole moment Q (Stone, IAEA, INDC(NDS)-0833, 2021). A site's number counts its element's sites in the structure's order."], "caution": "Some of these results are doubtful; see the notes after them.", "structure": {"cell": {"a": 4.481, "b": 4.296, "c": 12.811}, "sites": [["Ti", "4c", 0.1518, 0.25, 0.0969], ["Cu", "4c", 0.1519, 0.25, 0.2995], ["Cu", "4c", 0.1591, 0.25, 0.503], ["Cu", "4c", 0.1743, 0.25, 0.702], ["Cu", "4c", 0.181, 0.25, 0.8951]], "relaxed_in": "r²SCAN", "starting_structure": "a calculated one from the Materials Project"}, "values": {"sites": {"Ti": {"Vzz_1e21_V_per_m2": 0.88, "asymmetry": 0.04, "isotope": "49Ti", "quadrupole_coupling_size_MHz": 5.24, "highest_NQR_line_MHz": 1.12}, "Cu1": {"Vzz_1e21_V_per_m2": -2.16, "asymmetry": 0.91, "Vzz_axis": "along b", "isotope": "63Cu", "quadrupole_coupling_size_MHz": 11.5, "highest_NQR_line_MHz": 6.49}, "Cu2": {"Vzz_1e21_V_per_m2": 1.24, "asymmetry": 0.21, "Vzz_axis": "at 45° to its shortest bond (to Cu)", "isotope": "63Cu", "quadrupole_coupling_size_MHz": 6.62, "highest_NQR_line_MHz": 3.33}, "Cu3": {"Vzz_1e21_V_per_m2": -1.52, "asymmetry": 0.86, "Vzz_axis": "towards a neighbouring Cu", "isotope": "63Cu", "quadrupole_coupling_size_MHz": 8.11, "highest_NQR_line_MHz": 4.53}, "Cu4": {"Vzz_1e21_V_per_m2": -1.07, "asymmetry": 0.1, "Vzz_axis": "towards a neighbouring Cu", "isotope": "63Cu", "quadrupole_coupling_size_MHz": 5.67, "highest_NQR_line_MHz": 2.84}}}, "ground_state": {"method": "r²SCAN", "program": "dft", "energy_above_hull_meV_per_atom": 0, "magnetic_order": "none"}, "notes_on_the_results": {"notes": ["By Löwdin's projections, Cu1's d orbitals hold 9.71 electrons, and dxy + dx²−y² − (dxz + dyz)/2 − dz² is −0.05, with z along the axis of Vzz; Cu2's d orbitals hold 9.68 electrons, and dxy + dx²−y² − (dxz + dyz)/2 − dz² is +0.02, with z along the axis of Vzz; Cu3's d orbitals hold 9.76 electrons, and dxy + dx²−y² − (dxz + dyz)/2 − dz² is −0.04, with z along the axis of Vzz. These counts move charge from anions to cations, so they compare only between sites with like neighbours, and to about 0.03 electron. A positive imbalance makes Vzz more positive, but uneven p orbitals, which aren't counted, often outweigh it.", "At Ti, a coarser mesh of k-points may change the gradient by up to a quarter, or by 0.04 × 10²¹ V/m² where it is small.", "Where the asymmetry is near 1, Vzz's sign and axis say little."]}, "run_times": {"this_property": ["r²SCAN single point with electric field gradients, 2 runs (20 atoms): 25 s (792 k-points) and 31 s (378 k-points) on 16 vCPUs.", "r²SCAN single point (20 atoms, 378 k-points): 45 s on 16 vCPUs (Intel Xeon).", "Together these used 27 vCPU-minutes."]}}